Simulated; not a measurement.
{"formula": "CdSnP2", "space_group": "I-42d", "property": "sound speeds, the Debye temperature, and rough estimates of the thermal conductivity", "method": {"name": "Christoffel's equation for sound, starting from the crystal as relaxed in MS2", "program": "VASP 6.6.1", "run_in": "MS2", "by_quantity": ["Debye temperature, longitudinal speed of sound, transverse speed of sound: MS2, from the elastic constants"], "in_general": "The elastic constants, from strained cells in the ground state's own method, give the speeds and the Debye temperature. Cahill's model gives the conductivity of a glass, and Slack's formula a rough one for the crystal, with no scattering calculated and the anharmonicity guessed from Poisson's ratio. In our test on 51 measured crystals, with r²SCAN's elastic constants, Slack's was typically off by a factor of 2.6, either way. The ground state's own program gives the stresses. Our own scripts fit the elastic constants to them, and apply the published formulas."}, "structure": {"cell": {"a": 5.939, "c": 11.65}, "sites": [["Cd", "4a", 0, 0, 0], ["Sn", "4b", 0, 0, 0.5], ["P", "8d", 0.2553, 0.25, 0.125]], "relaxed_in": "MS2", "starting_structure": "a calculated one from the Materials Project"}, "values": {"longitudinal_sound_speed_of_a_polycrystal_in_km/s": 4.64, "shear_sound_speed_of_a_polycrystal_in_km/s": 2.48, "Debye_mean_of_the_sound_speeds_in_km/s": 2.75, "highest_sound_speed_in_any_direction_in_km/s": 4.94, "lowest_sound_speed_in_any_direction_in_km/s": 1.98, "acoustic_impedance_of_a_polycrystal_in_MRayl": 22.0, "Debye_temperature_from_the_elastic_constants_in_K": 277, "least_lattice_thermal_conductivity_at_300_K_by_Cahill's_model_in_W/(m_K)": 0.58, "lattice_thermal_conductivity_at_300_K_by_Slack's_formula_in_W/(m_K)": 3.8}, "notes_on_the_results": {"notes": ["Sound, from the elastic constants by VASP's MS2: in a polycrystal 4.64 km/s lengthwise and 2.48 in shear, from a bulk modulus of 62.8 GPa, a shear modulus of 29.2 GPa and a density of 4.74 g/cm³. Its acoustic impedance is 22.0 MRayl.", "The three waves' speeds in km/s are 4.31, 2.89 and 2.88 along a; 4.28, 2.89 and 2.89 along c. Over all directions they range from 1.98 to 4.94.", "Debye temperature: 277 K, from a mean speed of 2.75 km/s, which is over the single crystal's directions and weights the slowest waves most.", "Cahill's model gives 0.58 W/(m K) at 300 K for the conductivity that its lattice would have as a glass, which is roughly the least that it could have.", "Slack's formula gives 3.8 W/(m K) at 300 K, for 8 atoms in the primitive cell and a Grüneisen parameter of 1.76, which is only guessed from Poisson's ratio, 0.30. No scattering of phonons was calculated."]}, "run_times": {"this_calculation": ["The learned potential PET-OMat, finite-difference Hessian to precondition DFT's relaxation, 4 runs (8 atoms): 10 to 11 s each on 4 vCPUs (AMD EPYC), summing to 42 s.", "VASP, MS2 relaxation in a fixed cell for the elastic constants, 4 runs (8 atoms, 245 k-points): from 5.3 min (3 steps) to 18 min (4 steps) on 16 vCPUs (AMD EPYC), summing to 38 min.", "Together these used 10 vCPU-hours."]}}